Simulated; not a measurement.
{"formula": "Sr2LaPuO6", "space_group": "P2_1/c", "property": "relaxed structure and formation energy", "method": {"name": "r²SCAN", "program": "dft", "known_error": "On compounds of Pa to Cm in our tests, with or without rVV10, it missed over 50 measured formation enthalpies by 0.07 to 0.08 eV per atom and 147 volumes by 2.2% on average."}, "notes": ["A learned potential took the relaxation's first steps, and DFT finished it. No distortion of lower symmetry was looked for, except any that an order of spins or orbitals brings, so the crystal may be unstable against one.", "The values with spin–orbit coupling rest on a further run, with no atom moved and the spins started along c. All the others leave it out. With Pa to Cm we haven't tested the coupling's effect on the formation energy against measurement, and it can differ much between functionals and between programs.", "The hull is built from a list of measured and predicted phases of these elements, in the same method. Most of those were relaxed by a learned potential and then loosely by DFT, which in a few left the potential's cell as it was.", "In our tests the cohesive energies of Th to Cm missed by up to 1 eV per atom.", "The density takes Pu's mass number as 244.", "A label such as O1 counts that element's sites, in the structure's order.", "Our list of phases has no other structure of this formula, so none was compared.", "A partly filled 5f shell has several states in r²SCAN, and a calculation can end in one that is up to 0.1 eV per atom above the lowest, with another gap and another ranking of the magnetic orders.", "The moments on plutonium are the spins alone, without the orbital moment, which opposes the spin and is usually as large or larger. The real moments on plutonium, and their order, may be quite different, or they may vanish.", "Plutonium has no stable isotope, so this crystal is radioactive.", "Its gap is called direct or indirect in the zone of the magnetic cell, which is twice as large as the crystal's primitive cell and folds its bands. r²SCAN puts the filled 5f levels of plutonium too high and the empty ones too low, so the real gap may be much wider than r²SCAN's, as it was by 1.5 to 2 eV in our tests of three dioxides.", "r²SCAN can choose the wrong magnetic order, or give one to a crystal that really has none."], "structure": {"cell": {"a": 6.023, "b": 6.216, "c": 10.526, "beta": 124.82}, "sites": [["Sr", "4e", 0.2613, 0.0485, 0.7469], ["La", "2a", 0, 0, 0], ["Pu", "2d", 0.5, 0, 0.5], ["O", "4e", 0.1532, 0.0525, 0.2665], ["O", "4e", 0.2683, 0.6864, 0.0546], ["O", "4e", 0.3837, 0.2171, 0.0678]], "relaxed_in": "r²SCAN", "before_relaxation": {"source": "a calculated one from the Alexandria database", "space_group": "P2_1/c", "cell": {"a": 6.054, "b": 6.243, "c": 10.579, "beta": 124.75}, "sites": [["Sr", "4e", 0.2606, 0.0474, 0.7473], ["La", "2a", 0, 0, 0], ["Pu", "2d", 0.5, 0, 0.5], ["O", "4e", 0.1548, 0.0508, 0.2659], ["O", "4e", 0.2686, 0.6863, 0.0535], ["O", "4e", 0.381, 0.2165, 0.0664]]}}, "values": {"formation_energy_eV_per_atom": -3.3, "energy_above_hull_meV_per_atom": 5, "cohesive_energy_eV_per_atom": 6.08, "band_gap_eV": 1.39, "gap_is_direct": true, "least_direct_gap_eV": 1.39, "density_g_per_cm3": 6.72, "volume_Å3_per_atom": 16.17, "magnetic_order": "antiferromagnetic", "kind_of_order_is_decided_in_this_method": true, "net_moment_μB_per_formula_unit": 0.0, "formation_energy_with_spin_orbit_eV_per_atom": -3.337, "band_gap_with_spin_orbit_eV": 1.37, "dimensions_of_bonding": 3, "is_polar": false, "nearest_neighbours_Å": {"Pu–O": 2.13, "La–O": 2.38, "Sr–O": 2.5}, "neighbours": {"Sr": "8 O at 2.50 to 3.19 Å [1 more O at 3.66 Å]", "La": "6 O (2 at 2.38, 2 at 2.41 and 2 at 2.42 Å) [LaO₆ octahedron, angles 85 to 95°]", "Pu": "6 O (2 at 2.13 and 4 at 2.16 Å) [PuO₆ octahedron]", "O1": "1 Pu at 2.16 Å, 1 La at 2.42 Å and 2 Sr at 2.50 and 2.60 Å", "O2": "1 Pu at 2.13 Å, 1 La at 2.38 Å and 3 Sr (1 at 2.52, 1 at 2.89 and 1 at 3.07 Å)", "O3": "1 Pu at 2.16 Å, 1 La at 2.41 Å and 3 Sr (1 at 2.52, 1 at 2.79 and 1 at 3.19 Å)"}, "shortest_distances_of_other_pairs_Å": {"Sr–La": 3.53, "Sr–Pu": 3.56}, "lowest_mixture_of_other_formulas": [{"formula": "Sr3PuO6", "space_group": "R-3", "share_of_atoms": 0.4, "formation_energy_eV_per_atom": -3.073, "structure_is_from": "Alexandria"}, {"formula": "Sr2PuO4", "space_group": "Pbam", "share_of_atoms": 0.28, "formation_energy_eV_per_atom": -3.273, "structure_is_by_analogy": true}, {"formula": "La3PuO7", "space_group": "Cmcm", "share_of_atoms": 0.22, "formation_energy_eV_per_atom": -3.597, "structure_is_from": "Alexandria"}, {"formula": "La2O3", "space_group": "P-3m1", "share_of_atoms": 0.1, "formation_energy_eV_per_atom": -3.683, "structure_is_from": "the Materials Project"}], "energy_above_that_mixture_meV_per_atom": 5}, "notes_on_the_results": {"notes": ["Through its 8 O, Sr shares faces with 1 La and 1 Pu, edges with 4 Sr, 2 La and 2 Pu, and corners with 6 Sr, 1 La and 1 Pu. Through its 6 O, La shares faces with 2 Sr, edges with 4 Sr, and corners with 2 Sr and 6 Pu. Through its 6 O, Pu shares faces with 2 Sr, edges with 4 Sr, and corners with 2 Sr and 6 La.", "The formation energy is relative to fcc Sr (ferromagnetic in r²SCAN, unlike the real metal; the moments lower that metal by about 8 meV per Sr atom), double hcp La, distorted δ-Pu (not its usual form, antiferromagnetic in r²SCAN, unlike the real metal) and O₂ molecules."]}, "run_times": {"relaxation_and_ground_state": ["The learned potential PET-OMat, first guess at the structure, which DFT may not use (20 atoms): 10 s on 4 vCPUs (Intel Xeon).", "r²SCAN single point, 5 runs (20 atoms): from 19 s (24 k-points, light settings) to 3.9 min (24 k-points, spin-polarised, light settings) on 4 vCPUs (Intel Xeon), summing to 11 min.", "r²SCAN single point, 17 runs (spin-polarised): from 28 s (20 atoms, 24 k-points, light settings) to 11 min (40 atoms, 54 k-points) on 16 vCPUs (Intel Xeon), summing to 40 min.", "r²SCAN relaxation (20 atoms, 36 k-points, spin-polarised, 7 steps): 2.2 min on 16 vCPUs (Intel Xeon).", "r²SCAN single point with band energies, 3 runs (40 atoms, spin-polarised): from 93 s (12 k-points, bands at 12 k-points) to 3.6 min (54 k-points, bands at 56 k-points) on 16 vCPUs (Intel Xeon), summing to 7.7 min.", "r²SCAN+SOC single point with band energies (40 atoms, 12 k-points, bands at 12 k-points): 21 min on 16 vCPUs (Intel Xeon).", "Together these used 20 vCPU-hours."]}}